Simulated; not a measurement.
{"formula": "Ti4Ga5Sn", "space_group": "P4/m", "property": "electric field gradients and quadrupole couplings", "method": {"name": "r²SCAN", "program": "dft", "known_error": "In our tests on 74 crystals, 83 quadrupole couplings of various elements lay typically 10% from the measured ones, and within 25% four times in five, though small ones can be far off."}, "notes": ["The gradients are for atoms at rest. Vzz is the tensor's principal value of largest size. A coupling is the size of eQVzz/h, for the isotope's tabulated quadrupole moment Q (Stone, IAEA, INDC(NDS)-0833, 2021). A site's number counts its element's sites in the structure's order.", "Spin–orbit coupling is left out, which can move the gradients at and beside Sn. In our tests it moved some heavy elements' by next to nothing, and Bi's in Bi₂Se₃ by over half."], "caution": "Some of these results are doubtful; see the notes after them.", "values": {"sites": {"Ti": {"Vzz_1e21_V_per_m2": 2.61, "asymmetry": 0.97, "isotope": "49Ti", "quadrupole_coupling_size_MHz": 15.6, "highest_NQR_line_MHz": 3.0}, "Ga1": {"Vzz_1e21_V_per_m2": 11.6, "asymmetry": 0.0, "Vzz_axis": "along c", "isotope": "69Ga", "quadrupole_coupling_size_MHz": 48.1, "highest_NQR_line_MHz": 24.0}, "Ga2": {"Vzz_1e21_V_per_m2": -7.68, "asymmetry": 0.97, "Vzz_axis": "along c", "isotope": "69Ga", "quadrupole_coupling_size_MHz": 31.8, "highest_NQR_line_MHz": 18.2}, "Sn": {"Vzz_1e21_V_per_m2": -13.2, "asymmetry": 0.0}}}, "structure": {"cell": {"a": 6.362, "c": 4.01}, "sites": [["Ti", "4j", 0.1895, 0.3661, 0], ["Ga", "1a", 0, 0, 0], ["Ga", "4k", 0.0953, 0.6863, 0.5], ["Sn", "1d", 0.5, 0.5, 0.5]], "relaxed_in": "r²SCAN", "starting_structure": "a calculated one, made by putting other elements into a structure from the Materials Project or the Crystallography Open Database and relaxing it with the learned potential PET-OMat"}, "ground_state": {"method": "r²SCAN", "program": "dft", "energy_above_hull_meV_per_atom": 33, "magnetic_order": "none"}, "notes_on_the_results": {"notes": ["By Löwdin's projections, Ga1's p orbital along the axis of Vzz holds 0.56 electrons, and the two across it 0.79 each on average; Ga2's p orbital along the axis of Vzz holds 0.93 electrons, and the two across it 0.73 each on average. These counts move charge from anions to cations, so they compare only between sites with like neighbours, and to about 0.03 electron. In our tests such counts followed large changes of a gradient, but not always those of about 10%.", "At Ti and Sn, a coarser mesh of k-points may change the gradient by up to a quarter, or by 0.04 × 10²¹ V/m² where it is small.", "Where the asymmetry is near 1, Vzz's sign and axis say little."]}, "run_times": {"this_property": ["r²SCAN single point with electric field gradients, 2 runs (10 atoms): 10 s (2,268 k-points) and 10 s (1,078 k-points) on 16 vCPUs (AMD EPYC).", "r²SCAN single point (10 atoms, 512 k-points): 29 s on 4 vCPUs (AMD EPYC).", "Together these used 7.3 vCPU-minutes."]}}